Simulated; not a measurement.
{"formula": "MgGeO3", "space_group": "P2_1/m", "property": "Bader charges", "method": {"name": "r²SCAN+rVV10, with Bader's analysis of the density", "program": "our DFT code", "known_error": "In our tests on over 100 crystals, our DFT code's and VASP's mean charges of an element differed by 0.01 e in the median, and by about 0.3 e at most, in perchlorates, where our DFT code's match a calculation with all the electrons."}, "notes": ["Sites are numbered by element in the order of the structure's list, and are given only where an element's atoms differ by 0.05 e or more.", "A Bader charge is not an oxidation state: in a salt it's usually smaller, and in an alloy it also counts how the atoms share the space.", "Our own script averages the atoms' charges, and gives any maximum of the density on a bond between two like atoms of a non-metal or metalloid to those atoms.", "The remaining notes are on the crystal's structure and ground state.", "The gap in r²SCAN+rVV10 is typically 20 to 30% too narrow, by our tests."], "caution": "The crystal's structure or ground state is in some doubt; see the notes after the results.", "values": {"mean_charges_e": {"Mg": 1.76, "Ge": 2.47, "O": -1.41}, "charges_of_unlike_sites_e": {"O1": -1.49, "O2": -1.46, "O3": -1.29}, "mean_basin_volumes_Å3": {"Mg": 5.0, "Ge": 7.7, "O": 15.5}}, "structure": {"cell": {"a": 5.544, "b": 2.977, "c": 7.28, "beta": 99.1}, "sites": [["Mg", "2e", 0.1882, 0.25, 0.1385], ["Ge", "2e", 0.2827, 0.25, 0.6997], ["O", "2e", 0.0713, 0.25, 0.8556], ["O", "2e", 0.5788, 0.25, 0.8145], ["O", "2e", 0.7678, 0.25, 0.4361]], "relaxed_in": "r²SCAN+rVV10", "starting_structure": "a calculated one from the Alexandria database"}, "ground_state": {"method": "r²SCAN+rVV10", "program": "our DFT code", "energy_above_hull_meV_per_atom": 68, "magnetic_order": "none"}, "notes_on_the_results": {"notes": ["The remaining notes are on the crystal's structure and ground state.", "Another structure of this formula, a measured one (COD 9003753) in space group R-3, lies 68 meV per atom below the crystal."]}, "run_times": {"this_property": ["Our DFT code, r²SCAN+rVV10 single point with Bader charges (10 atoms, 320 k-points): 19 s on 4 vCPUs (AMD EPYC)."]}}